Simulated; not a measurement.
{"formula": "Y4Ir3Ga", "space_group": "Pmm2", "property": "relaxed structure and formation energy", "method": {"name": "r²SCAN", "program": "our DFT code", "known_error": "On alloys and other crystals with few anions or none in our tests, it missed measured formation enthalpies by 0.05 eV per atom and volumes by 1.5% on average. Its competing phases and elements may have used any of our builds. Put on one zero, their energies agreed within 0.13 meV per atom in nine of ten, but about one magnetic run in fifty ended in another state."}, "notes": ["A learned potential took the relaxation's first steps, and DFT finished it. No distortion of lower symmetry was looked for, except any that an order of spins or orbitals brings, so the crystal may be unstable against one.", "The values with spin–orbit coupling rest on a further run, with no atom moved. All the others leave it out. In our tests on six compounds, our DFT code and VASP differed by 0.01 eV per atom on average in the coupling's effect on the formation energy.", "The hull is built from a list of measured and predicted phases of these elements, in the same method. Most of those were relaxed by a learned potential and then loosely by DFT, which in a few left the potential's cell as it was.", "In our tests the cohesive energies of 22 transition metals missed by 0.4 eV per atom on average, and a compound carries its elements' errors in proportion.", "The states at the Fermi level are averaged over about 0.1 eV.", "A label such as Y1 counts that element's sites, in the structure's order.", "The formation energy is relative to hcp Y (ferromagnetic in r²SCAN, unlike the real metal; the moments lower that metal by about 40 meV per Y atom), fcc Ir and α-Ga.", "Our list of phases has no other structure of this formula, so none was compared."], "values": {"formation_energy_eV_per_atom": -0.823, "energy_above_hull_meV_per_atom": 68, "cohesive_energy_eV_per_atom": 5.91, "band_gap_eV": 0.0, "states_at_fermi_level_per_eV_per_atom": 0.59, "unenhanced_sommerfeld_coefficient_mJ_per_K2_per_mol_of_atoms": 1.4, "density_g_per_cm3": 9.45, "volume_Å3_per_atom": 22.0, "magnetic_order": "none", "formation_energy_with_spin_orbit_eV_per_atom": -0.806, "band_gap_with_spin_orbit_eV": 0.0, "states_at_fermi_level_with_spin_orbit_per_eV_per_atom": 0.59, "dimensions_of_bonding": 3, "is_polar": true, "nearest_neighbours_Å": {"Ir–Ga": 2.55, "Ir–Ir": 2.73, "Y–Ir": 2.85}, "neighbours": {"Y1": "3 Ir (1 at 2.86 and 2 at 2.99 Å), 4 Ga at 3.01 Å and 8 Y (4 at 3.71, 2 at 3.81 and 2 at 3.92 Å)", "Y2": "5 Ir (1 at 2.85 and 4 at 3.03 Å), 2 Ga at 3.03 Å and 4 Y at 3.62 Å", "Y3": "7 Ir (4 at 2.96, 2 at 3.08 and 1 at 3.09 Å) and 6 Y (2 at 3.60 and 4 at 3.62 Å)", "Y4": "6 Ir (4 at 2.94 and 2 at 2.98 Å), 1 Ga at 3.18 Å and 6 Y (2 at 3.60 and 4 at 3.71 Å)", "Ir1 and Ir2": "2 Ir at 2.73 Å and 7 Y at 2.85 to 3.08 Å", "Ir3": "2 Ga at 2.55 Å (113° apart) and 7 Y (2 at 2.99, 4 at 3.03 and 1 at 3.09 Å)", "Ga": "2 Ir at 2.55 Å (113° apart) and 7 Y (4 at 3.01, 2 at 3.03 and 1 at 3.18 Å)"}, "shortest_distances_of_other_pairs_Å": {"Ga–Ga": 3.92}, "lowest_mixture_of_other_formulas": [{"formula": "Y2Ir2Ga", "space_group": "Immm", "share_of_atoms": 0.446, "formation_energy_eV_per_atom": -0.942, "structure_is_by_analogy": true}, {"formula": "Y5Ir3", "space_group": "P4/ncc", "share_of_atoms": 0.429, "formation_energy_eV_per_atom": -0.832, "structure_is_from": "the Materials Project"}, {"formula": "Y3Ir2Ga2", "space_group": "Pbcm", "share_of_atoms": 0.125, "formation_energy_eV_per_atom": -0.908, "structure_is_from": "Alexandria"}], "energy_above_that_mixture_meV_per_atom": 68}, "structure": {"cell": {"a": 3.921, "b": 4.241, "c": 10.588}, "sites": [["Y", "1a", 0, 0, 0], ["Y", "1b", 0, 0.5, 0.2988], ["Y", "1c", 0.5, 0, 0.5048], ["Y", "1d", 0.5, 0.5, 0.7801], ["Ir", "1a", 0, 0, 0.7295], ["Ir", "1b", 0, 0.5, 0.5677], ["Ir", "1c", 0.5, 0, 0.2133], ["Ga", "1d", 0.5, 0.5, 0.0802]], "relaxed_in": "r²SCAN", "before_relaxation": {"source": "a calculated one from the Alexandria database", "space_group": "Pmm2", "cell": {"a": 3.891, "b": 4.321, "c": 10.614}, "sites": [["Y", "1a", 0, 0, 0], ["Y", "1b", 0, 0.5, 0.2994], ["Y", "1c", 0.5, 0, 0.5051], ["Y", "1d", 0.5, 0.5, 0.78], ["Ir", "1a", 0, 0, 0.7295], ["Ir", "1b", 0, 0.5, 0.5667], ["Ir", "1c", 0.5, 0, 0.2131], ["Ga", "1d", 0.5, 0.5, 0.0787]]}}, "notes_on_the_results": {"notes": ["No lower state came from starting with parallel or opposed spins."]}, "run_times": {"relaxation_and_ground_state": ["The learned potential PET-MAD, first guess at the structure, which DFT may not use (8 atoms): 13 s on 4 vCPUs (Intel Xeon).", "Our DFT code, r²SCAN single point, 8 runs (8 atoms): from 10 s (216 k-points, light settings) to 37 s (528 k-points) on 4 vCPUs (AMD EPYC), summing to 3.1 min.", "Our DFT code, r²SCAN single point, 4 runs (16 atoms, 108 k-points, spin-polarised, light settings): 18 to 22 s each on 16 vCPUs (AMD EPYC), summing to 80 s.", "Our DFT code, r²SCAN relaxation (8 atoms, 210 k-points, 6 steps): 14 s on 16 vCPUs (AMD EPYC).", "Our DFT code, r²SCAN single point with band energies (8 atoms, 270 k-points, bands at 236 k-points): 14 s on 16 vCPUs (AMD EPYC).", "Our DFT code, r²SCAN single point with density of states (8 atoms, 120 k-points, 960-point k-mesh for the density of states): 20 s on 16 vCPUs (AMD EPYC).", "Our DFT code, r²SCAN+SOC single point with density of states (8 atoms, 120 k-points, 960-point k-mesh for the density of states): 30 s on 16 vCPUs (AMD EPYC).", "Together these used 55 vCPU-minutes."]}}